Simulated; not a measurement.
{"material": "amorphous Si₀.₅Zn₀.₅O₀.₉₁N₀.₃₉ on Si", "family": "amorphous insulators on silicon, germanium and other cubic channels", "design": {"channel": "Si", "host": "Zn", "guest": "Si", "share": 0.5, "nitrogen": 0.3}, "what": "one periodic stack of amorphous Si₀.₅Zn₀.₅O₀.₉₁N₀.₃₉ and Si(001), with two interfaces", "formula": "Zn33N30O70Si121", "method": "A stack is periodic, with two abrupt interfaces on Si(001), and has no native oxide, interlayer, hydrogen or fixed charge. The insulator has just enough extra anions to take the electrons of the faces' cut bonds. The insulator was melted and quenched between the faces by the learned potential PET-MAD, with every mass set to 25 u, under restraints that keep the channel whole, its back bonds free of anions, the anions apart and the film unpolarised. Then r²SCAN relaxed it for up to about eight steps at one k-point, with the channel's inner planes held, and lined up the two sides by the potentials at their atoms. The insulator's edges are medians over 6 cells of the glass alone, which PET-MAD quenched and r²SCAN relaxed. They are from PBE0 with 1/ε∞ of exact exchange, in one snapshot of PET-MAD's zero-point and 300 K vibrations. The channel's edges are HSE06's at r²SCAN's lattice, with the valence edge raised as spin–orbit coupling raises r²SCAN's. The code is our DFT code, but for the channel's lattice and spin–orbit shift and the glass's ε∞, which are VASP's.", "check_against_measurements": {"summary": "This method failed its check, against internal photoemission from one group on 12 channels and photoemission from seven groups on silicon. Between channels, a change in the insulator's conduction edge over the channel's valence edge was 0.68 eV off (root mean square), where 0.5 was allowed and predicting no change gives 0.70. A change of insulator was 0.69 eV off for electrons, against 0.64, and 0.87 for holes, against 0.92. Without silica, both were about twice as far off as predicting no change. Against internal photoemission, the conduction edges of insulators other than silica lay 0.5 eV too low on silicon, on average, and 0.5 eV too high on germanium. Barriers for holes were 0.7 eV too high on average, and Al₂O₃'s and HfO₂'s on silicon 0.9 to 2.3 eV too high. Nine of the alloy channels weren't compared, SiGe among them. The channel's gap, which the barrier for electrons subtracts, is unchecked, as are the density, the permittivity and the bonds.", "properties": {}}, "caveats": ["The potential feels no long-range field, and it sets where the ions near the interface end up, and so the interface's dipole. Melting eight pairs again in r²SCAN moved their mean barriers by up to 0.7 eV, and the standard errors leave that out.", "A stack has a gap if r²SCAN gives it over 0.3 eV at its one k-point. The others are averaged in, and the mean is unsound if they are the majority.", "By our own rule, a cell is partly crystallised if its cations' strongest Bragg peak is over half a perfect crystal's. Glassy ones have 0.15 to 0.4 of it, and some lie between.", "The hybrid's gaps of these glasses can miss those of real films by about 2 eV either way. Silica's is 9.9 eV against a measured 8.9 (Afanas'ev and Stesmans, 2000)."], "against_photoemission": "This very pair wasn't compared. In the check's Si₀.₅₇Hf₀.₄₃O₁.₂₆N₀.₄₉ on Si, the insulator's conduction edge over the channel's valence edge is 0.38 eV above one group's measured value, and the barrier for holes is 0.60 eV above one group's measured value. Nitrogen moves the valence edge, and this design may miss by another amount.", "this_stack": {"electron_barrier_ev": null, "hole_barrier_ev": null, "r2scan_gap_at_one_k_point_ev": 0.026}, "mean_of_all_stacks": {"electron_barrier_ev": null, "hole_barrier_ev": null, "percent_with_a_gap": 40.0}, "partly_crystallised": false, "strongest_bragg_peak_of_the_cations": 0.16, "mean_atom_of_the_channel_faces": {"bonds_to_insulator_anions": 1.875, "bonds_to_insulator_cations": 0.188, "bonds_along_the_face": 0.0, "share_with_under_four_bonds": 0.062}, "largest_force_left_ev_angstrom": 0.035, "quench_ps": 14.7, "structure_from_learned_potential": {"lattice_angstrom": [[10.88, 0.0, 0.0], [0.0, 10.88, 0.0], [0.0, 0.0, 33.793]], "sites_fractional": [["Si", 0.0174, 0.0328, 0.4074], ["Si", 0.225, 0.2347, 0.4029], ["Si", 0.0231, 0.5236, 0.4078], ["Si", 0.2455, 0.7152, 0.4082], ["Si", 0.5194, 0.0231, 0.4054], ["Si", 0.7362, 0.2197, 0.4048], ["Si", 0.5277, 0.522, 0.3909], ["Si", 0.7148, 0.7309, 0.4031], ["Si", 0.1219, 0.3804, 0.3632], ["Si", 0.3725, 0.125, 0.365], ["Si", 0.1344, 0.8777, 0.3706], ["Si", 0.3705, 0.6242, 0.3596], ["Si", 0.6317, 0.3615, 0.3627], ["Si", 0.8769, 0.1217, 0.3612], ["Si", 0.6144, 0.8754, 0.3627], ["Si", 0.8743, 0.6272, 0.3672], ["Si", 0.9996, 0.2521, 0.3223], ["Si", 0.2506, 0.9968, 0.3244], ["Si", 0.0029, 0.7549, 0.3264], ["Si", 0.2474, 0.4963, 0.3211], ["Si", 0.4956, 0.2481, 0.3228], ["Si", 0.7481, 0.9964, 0.3224], ["Si", 0.4982, 0.7507, 0.321], ["Si", 0.7539, 0.501, 0.3239], ["Si", 0.125, 0.125, 0.2817], ["Si", 0.375, 0.375, 0.2817], ["Si", 0.125, 0.625, 0.2817], ["Si", 0.375, 0.875, 0.2817], ["Si", 0.625, 0.125, 0.2817], ["Si", 0.875, 0.375, 0.2817], ["Si", 0.625, 0.625, 0.2817], ["Si", 0.875, 0.875, 0.2817], ["Si", 0.0, 0.0, 0.2415], ["Si", 0.25, 0.25, 0.2415], ["Si", 0.0, 0.5, 0.2415], ["Si", 0.25, 0.75, 0.2415], ["Si", 0.5, 0.0, 0.2415], ["Si", 0.75, 0.25, 0.2415], ["Si", 0.5, 0.5, 0.2415], ["Si", 0.75, 0.75, 0.2415], ["Si", 0.125, 0.375, 0.2012], ["Si", 0.375, 0.125, 0.2012], ["Si", 0.125, 0.875, 0.2012], ["Si", 0.375, 0.625, 0.2012], ["Si", 0.625, 0.375, 0.2012], ["Si", 0.875, 0.125, 0.2012], ["Si", 0.625, 0.875, 0.2012], ["Si", 0.875, 0.625, 0.2012], ["Si", 0.0, 0.25, 0.161], ["Si", 0.25, 0.0, 0.161], ["Si", 0.0, 0.75, 0.161], ["Si", 0.25, 0.5, 0.161], ["Si", 0.5, 0.25, 0.161], ["Si", 0.75, 0.0, 0.161], ["Si", 0.5, 0.75, 0.161], ["Si", 0.75, 0.5, 0.161], ["Si", 0.125, 0.125, 0.1207], ["Si", 0.375, 0.375, 0.1207], ["Si", 0.125, 0.625, 0.1207], ["Si", 0.375, 0.875, 0.1207], ["Si", 0.625, 0.125, 0.1207], ["Si", 0.875, 0.375, 0.1207], ["Si", 0.625, 0.625, 0.1207], ["Si", 0.875, 0.875, 0.1207], ["Si", 0.9912, 0.0005, 0.0796], ["Si", 0.2472, 0.2519, 0.0835], ["Si", 0.9985, 0.5029, 0.0788], ["Si", 0.2529, 0.746, 0.0801], ["Si", 0.5, 0.9949, 0.0812], ["Si", 0.7521, 0.248, 0.0803], ["Si", 0.5058, 0.4955, 0.0827], ["Si", 0.7523, 0.7527, 0.0779], ["Si", 0.1263, 0.3712, 0.0422], ["Si", 0.3659, 0.121, 0.046], ["Si", 0.121, 0.8716, 0.0426], ["Si", 0.3792, 0.6097, 0.0428], ["Si", 0.6288, 0.3749, 0.0413], ["Si", 0.8567, 0.1172, 0.0366], ["Si", 0.6209, 0.8763, 0.0375], ["Si", 0.8798, 0.6286, 0.0351], ["Si", 0.009, 0.232, 0.0044], ["Si", 0.2177, 0.0249, 0.0049], ["Si", 0.0082, 0.7617, 0.9952], ["Si", 0.2861, 0.455, 0.0023], ["Si", 0.4843, 0.2514, 0.0081], ["Si", 0.6858, 0.0388, 0.9918], ["Si", 0.5181, 0.7162, 0.0025], ["Si", 0.7286, 0.5175, 0.9978], ["N", 0.4204, 0.619, 0.6908], ["O", 0.1585, 0.9655, 0.8769], ["O", 0.1257, 0.8478, 0.5731], ["O", 0.6413, 0.6507, 0.5723], ["N", 0.003, 0.3748, 0.6766], ["N", 0.4853, 0.4229, 0.754], ["Si", 0.562, 0.9727, 0.6735], ["Zn", 0.3759, 0.1849, 0.8456], ["Si", 0.015, 0.9997, 0.8664], ["Si", 0.7823, 0.2721, 0.751], ["O", 0.9297, 0.8176, 0.5125], ["O", 0.6511, 0.2392, 0.7318], ["N", 0.4201, 0.8179, 0.823], ["Si", 0.6538, 0.0756, 0.5308], ["Si", 0.3394, 0.852, 0.9412], ["N", 0.6285, 0.0852, 0.6467], ["Si", 0.4255, 0.428, 0.8004], ["O", 0.8508, 0.1606, 0.6228], ["Zn", 0.8754, 0.5001, 0.5488], ["Si", 0.0882, 0.8001, 0.7566], ["Si", 0.3479, 0.715, 0.4948], ["Zn", 0.1215, 0.5584, 0.4788], ["Zn", 0.2974, 0.8882, 0.8551], ["O", 0.0484, 0.5834, 0.9187], ["Zn", 0.5665, 0.7207, 0.8262], ["O", 0.2922, 0.0334, 0.5882], ["N", 0.7356, 0.7701, 0.8338], ["Si", 0.8491, 0.8441, 0.8065], ["O", 0.6132, 0.9977, 0.719], ["O", 0.8301, 0.7846, 0.9112], ["O", 0.5553, 0.4423, 0.548], ["O", 0.2874, 0.1802, 0.6513], ["O", 0.3091, 0.0648, 0.8009], ["Si", 0.955, 0.4438, 0.7211], ["O", 0.2736, 0.3888, 0.7995], ["Si", 0.5617, 0.1239, 0.739], ["Zn", 0.6249, 0.2104, 0.8263], ["N", 0.27, 0.9732, 0.962], ["O", 0.4567, 0.9622, 0.4454], ["Zn", 0.949, 0.4826, 0.633], ["N", 0.938, 0.7479, 0.7728], ["N", 0.41, 0.9589, 0.6736], ["Si", 0.2889, 0.2424, 0.487], ["O", 0.8099, 0.9155, 0.6315], ["Zn", 0.4485, 0.7407, 0.5679], ["O", 0.9342, 0.5913, 0.7115], ["Zn", 0.5304, 0.2242, 0.6353], ["O", 0.4375, 0.7839, 0.9692], ["N", 0.103, 0.1561, 0.4231], ["O", 0.3415, 0.7211, 0.4464], ["O", 0.1084, 0.5938, 0.8432], ["O", 0.3127, 0.0962, 0.4912], ["Si", 0.7509, 0.0486, 0.6183], ["Si", 0.4141, 0.3351, 0.7199], ["Zn", 0.8087, 0.4463, 0.4678], ["N", 0.6433, 0.105, 0.421], ["O", 0.9409, 0.0007, 0.9093], ["O", 0.5555, 0.5296, 0.6297], ["O", 0.2229, 0.5385, 0.9672], ["O", 0.9468, 0.3028, 0.9689], ["Si", 0.6016, 0.5748, 0.5304], ["Si", 0.1995, 0.0608, 0.7677], ["O", 0.0249, 0.0971, 0.5387], ["O", 0.3955, 0.3093, 0.5122], ["O", 0.0138, 0.1401, 0.8504], ["O", 0.14, 0.1993, 0.7722], ["O", 0.0832, 0.8262, 0.7092], ["N", 0.4257, 0.175, 0.7192], ["O", 0.5195, 0.4483, 0.9191], ["O", 0.5786, 0.1483, 0.9858], ["N", 0.9862, 0.4608, 0.4545], ["Zn", 0.5796, 0.0015, 0.9059], ["Zn", 0.0619, 0.5779, 0.7896], ["O", 0.6521, 0.6357, 0.8957], ["N", 0.7962, 0.4623, 0.6016], ["Si", 0.0724, 0.233, 0.544], ["O", 0.8797, 0.1781, 0.7324], ["O", 0.6205, 0.6136, 0.4151], ["N", 0.2093, 0.0415, 0.7163], ["O", 0.164, 0.933, 0.6446], ["Zn", 0.7543, 0.9841, 0.4452], ["O", 0.4708, 0.3701, 0.6753], ["O", 0.2979, 0.2942, 0.442], ["Zn", 0.0033, 0.2838, 0.4464], ["O", 0.3399, 0.8635, 0.5073], ["O", 0.9358, 0.9882, 0.4451], ["Si", 0.6876, 0.5702, 0.6111], ["Si", 0.2953, 0.1789, 0.6002], ["O", 0.8262, 0.8056, 0.7004], ["Si", 0.8491, 0.9124, 0.9344], ["O", 0.8143, 0.4061, 0.7333], ["Zn", 0.5621, 0.5697, 0.7309], ["O", 0.8082, 0.2881, 0.4415], ["Zn", 0.8541, 0.9995, 0.7299], ["N", 0.1902, 0.682, 0.7634], ["O", 0.1147, 0.1302, 0.993], ["Si", 0.8433, 0.6923, 0.7334], ["Zn", 0.395, 0.7779, 0.6621], ["O", 0.2378, 0.7465, 0.9281], ["N", 0.1316, 0.6238, 0.4232], ["O", 0.4138, 0.909, 0.9041], ["O", 0.9748, 0.027, 0.6859], ["Zn", 0.9402, 0.2013, 0.6753], ["N", 0.4316, 0.252, 0.5897], ["O", 0.2965, 0.4762, 0.6349], ["O", 0.5242, 0.0078, 0.5206], ["Si", 0.0115, 0.5409, 0.8733], ["Zn", 0.1804, 0.4268, 0.5923], ["N", 0.3309, 0.7772, 0.6068], ["N", 0.987, 0.3833, 0.8746], ["O", 0.7534, 0.4704, 0.9493], ["Zn", 0.3863, 0.3403, 0.9235], ["Zn", 0.8284, 0.2921, 0.5874], ["O", 0.9486, 0.8952, 0.8397], ["O", 0.744, 0.8005, 0.4449], ["O", 0.7628, 0.6659, 0.6401], ["O", 0.7092, 0.6478, 0.7459], ["Si", 0.6203, 0.5421, 0.9316], ["Zn", 0.2772, 0.5857, 0.7239], ["Si", 0.1052, 0.958, 0.6875], ["O", 0.1518, 0.2784, 0.5037], ["Zn", 0.9271, 0.2842, 0.8287], ["N", 0.7121, 0.983, 0.9456], ["Si", 0.1778, 0.3438, 0.7639], ["O", 0.7094, 0.0315, 0.5728], ["O", 0.758, 0.0421, 0.4996], ["O", 0.7976, 0.9519, 0.7794], ["N", 0.2157, 0.6517, 0.5164], ["O", 0.6105, 0.8328, 0.6628], ["O", 0.1172, 0.9346, 0.7784], ["N", 0.0415, 0.4215, 0.7632], ["Zn", 0.0915, 0.7822, 0.5207], ["Zn", 0.3204, 0.6952, 0.7999], ["Si", 0.7755, 0.7001, 0.8759], ["O", 0.0606, 0.5531, 0.5915], ["Zn", 0.9341, 0.994, 0.5062], ["O", 0.7765, 0.2693, 0.7999], ["Zn", 0.8109, 0.7173, 0.4907], ["O", 0.6224, 0.2227, 0.5362], ["Zn", 0.1272, 0.2781, 0.878], ["Si", 0.3329, 0.0837, 0.6888], ["N", 0.6135, 0.6131, 0.9789], ["Zn", 0.2507, 0.0797, 0.918], ["Si", 0.2301, 0.9029, 0.6019], ["Zn", 0.8959, 0.3778, 0.9233], ["O", 0.4835, 0.3246, 0.8298], ["Zn", 0.4764, 0.9704, 0.807], ["Zn", 0.1824, 0.3538, 0.6705], ["O", 0.9538, 0.3302, 0.5472], ["O", 0.5614, 0.0992, 0.7853], ["N", 0.482, 0.6652, 0.5161], ["N", 0.3809, 0.3433, 0.9837], ["Zn", 0.194, 0.6709, 0.5796], ["N", 0.1702, 0.2569, 0.5835], ["O", 0.4425, 0.5689, 0.8162], ["N", 0.2604, 0.3766, 0.7213], ["O", 0.9187, 0.8706, 0.9759], ["Si", 0.7567, 0.8037, 0.6575], ["Si", 0.4104, 0.9843, 0.4904], ["N", 0.2846, 0.2313, 0.8937], ["Si", 0.4303, 0.5059, 0.6552], ["O", 0.8716, 0.5904, 0.8679], ["Si", 0.1414, 0.6512, 0.9487], ["Si", 0.4977, 0.3039, 0.5473], ["N", 0.7478, 0.5579, 0.5079], ["O", 0.5391, 0.097, 0.8621]]}, "structure_after_r2scan": {"lattice_angstrom": [[10.88, 0.0, 0.0], [0.0, 10.88, 0.0], [0.0, 0.0, 33.793]], "sites_fractional": [["Si", 0.0192, 0.0347, 0.4067], ["Si", 0.2274, 0.2368, 0.4015], ["Si", 0.026, 0.5244, 0.4057], ["Si", 0.2479, 0.7207, 0.4064], ["Si", 0.5215, 0.0257, 0.405], ["Si", 0.7426, 0.2214, 0.4035], ["Si", 0.5335, 0.5282, 0.3869], ["Si", 0.7193, 0.7356, 0.4019], ["Si", 0.1235, 0.3811, 0.3618], ["Si", 0.3739, 0.1256, 0.3642], ["Si", 0.1346, 0.88, 0.3698], ["Si", 0.3708, 0.6271, 0.3579], ["Si", 0.6335, 0.3606, 0.362], ["Si", 0.8803, 0.1229, 0.36], ["Si", 0.6157, 0.8782, 0.362], ["Si", 0.8763, 0.6293, 0.3657], ["Si", 0.0015, 0.2527, 0.3216], ["Si", 0.2508, 0.9979, 0.3239], ["Si", 0.0048, 0.7563, 0.3257], ["Si", 0.2482, 0.497, 0.3205], ["Si", 0.4966, 0.2482, 0.3224], ["Si", 0.7497, 0.9981, 0.3222], ["Si", 0.5013, 0.7526, 0.3204], ["Si", 0.7544, 0.5032, 0.3235], ["Si", 0.125, 0.125, 0.2817], ["Si", 0.375, 0.375, 0.2817], ["Si", 0.125, 0.625, 0.2817], ["Si", 0.375, 0.875, 0.2817], ["Si", 0.625, 0.125, 0.2817], ["Si", 0.875, 0.375, 0.2817], ["Si", 0.625, 0.625, 0.2817], ["Si", 0.875, 0.875, 0.2817], ["Si", 0.0, 0.0, 0.2415], ["Si", 0.25, 0.25, 0.2415], ["Si", 0.0, 0.5, 0.2415], ["Si", 0.25, 0.75, 0.2415], ["Si", 0.5, 0.0, 0.2415], ["Si", 0.75, 0.25, 0.2415], ["Si", 0.5, 0.5, 0.2415], ["Si", 0.75, 0.75, 0.2415], ["Si", 0.125, 0.375, 0.2012], ["Si", 0.375, 0.125, 0.2012], ["Si", 0.125, 0.875, 0.2012], ["Si", 0.375, 0.625, 0.2012], ["Si", 0.625, 0.375, 0.2012], ["Si", 0.875, 0.125, 0.2012], ["Si", 0.625, 0.875, 0.2012], ["Si", 0.875, 0.625, 0.2012], ["Si", 0.0, 0.25, 0.161], ["Si", 0.25, 0.0, 0.161], ["Si", 0.0, 0.75, 0.161], ["Si", 0.25, 0.5, 0.161], ["Si", 0.5, 0.25, 0.161], ["Si", 0.75, 0.0, 0.161], ["Si", 0.5, 0.75, 0.161], ["Si", 0.75, 0.5, 0.161], ["Si", 0.125, 0.125, 0.1207], ["Si", 0.375, 0.375, 0.1207], ["Si", 0.125, 0.625, 0.1207], ["Si", 0.375, 0.875, 0.1207], ["Si", 0.625, 0.125, 0.1207], ["Si", 0.875, 0.375, 0.1207], ["Si", 0.625, 0.625, 0.1207], ["Si", 0.875, 0.875, 0.1207], ["Si", 0.9917, 0.0003, 0.0794], ["Si", 0.248, 0.2522, 0.0831], ["Si", 1.0, 0.5028, 0.0786], ["Si", 0.2531, 0.7463, 0.0799], ["Si", 0.4999, 0.9955, 0.0807], ["Si", 0.7526, 0.2481, 0.08], ["Si", 0.5055, 0.4959, 0.082], ["Si", 0.7524, 0.7534, 0.0774], ["Si", 0.1287, 0.3731, 0.0415], ["Si", 0.3671, 0.1223, 0.0452], ["Si", 0.124, 0.8745, 0.0421], ["Si", 0.3798, 0.6124, 0.0419], ["Si", 0.631, 0.3763, 0.0405], ["Si", 0.8591, 0.1185, 0.0363], ["Si", 0.6216, 0.8784, 0.0366], ["Si", 0.8818, 0.6299, 0.0347], ["Si", 0.0117, 0.2336, 0.0041], ["Si", 0.2194, 0.0282, 0.0036], ["Si", 0.0115, 0.7624, 0.9954], ["Si", 0.289, 0.4569, 0.0011], ["Si", 0.4883, 0.2515, 0.007], ["Si", 0.6897, 0.0404, 0.9907], ["Si", 0.5187, 0.7193, 0.0017], ["Si", 0.7299, 0.5207, 0.9971], ["N", 0.4326, 0.6356, 0.6895], ["O", 0.1699, 0.9711, 0.875], ["O", 0.132, 0.8599, 0.5751], ["O", 0.6523, 0.6642, 0.5671], ["N", 0.0106, 0.3908, 0.6737], ["N", 0.5, 0.4364, 0.7519], ["Si", 0.5743, 0.9912, 0.6717], ["Zn", 0.3785, 0.1998, 0.843], ["Si", 0.0256, 0.0024, 0.8657], ["Si", 0.7965, 0.29, 0.7514], ["O", 0.9381, 0.8211, 0.5127], ["O", 0.6696, 0.2542, 0.7297], ["N", 0.4366, 0.8354, 0.8211], ["Si", 0.655, 0.091, 0.5279], ["Si", 0.3426, 0.8556, 0.9403], ["N", 0.6359, 0.1034, 0.6436], ["Si", 0.4379, 0.4445, 0.7981], ["O", 0.8682, 0.1748, 0.6247], ["Zn", 0.8533, 0.4931, 0.5424], ["Si", 0.1012, 0.8164, 0.7544], ["Si", 0.3455, 0.7235, 0.4925], ["Zn", 0.1221, 0.5634, 0.4766], ["Zn", 0.3113, 0.8978, 0.8539], ["O", 0.0492, 0.5897, 0.9186], ["Zn", 0.5773, 0.7296, 0.8246], ["O", 0.3012, 0.0483, 0.5844], ["N", 0.7484, 0.7728, 0.8314], ["Si", 0.8599, 0.8509, 0.8051], ["O", 0.6281, 0.0153, 0.7167], ["O", 0.8375, 0.7894, 0.909], ["O", 0.561, 0.4538, 0.5445], ["O", 0.3031, 0.1953, 0.6481], ["O", 0.3213, 0.0826, 0.7985], ["Si", 0.9666, 0.4622, 0.7184], ["O", 0.2862, 0.4106, 0.796], ["Si", 0.5773, 0.141, 0.7371], ["Zn", 0.6297, 0.2269, 0.8256], ["N", 0.2744, 0.9773, 0.9609], ["O", 0.462, 0.9712, 0.4458], ["Zn", 0.9542, 0.5108, 0.6327], ["N", 0.95, 0.7635, 0.7686], ["N", 0.4222, 0.9758, 0.6718], ["Si", 0.2909, 0.2544, 0.4858], ["O", 0.8168, 0.9341, 0.6257], ["Zn", 0.4455, 0.7532, 0.565], ["O", 0.9411, 0.6074, 0.7055], ["Zn", 0.5365, 0.2442, 0.6337], ["O", 0.4411, 0.7846, 0.9673], ["N", 0.1053, 0.1583, 0.4202], ["O", 0.3443, 0.7316, 0.4435], ["O", 0.1073, 0.6003, 0.843], ["O", 0.3268, 0.1114, 0.4915], ["Si", 0.7613, 0.0716, 0.6166], ["Si", 0.4298, 0.3511, 0.7171], ["Zn", 0.8103, 0.4519, 0.4633], ["N", 0.6489, 0.1055, 0.417], ["O", 0.9506, 0.0009, 0.9082], ["O", 0.5644, 0.5539, 0.626], ["O", 0.2266, 0.5371, 0.965], ["O", 0.9467, 0.3038, 0.9689], ["Si", 0.6019, 0.5874, 0.527], ["Si", 0.2107, 0.0799, 0.7661], ["O", 0.0254, 0.1091, 0.5367], ["O", 0.3865, 0.3366, 0.5104], ["O", 0.0215, 0.1431, 0.8498], ["O", 0.1532, 0.2195, 0.7699], ["O", 0.1024, 0.8409, 0.7066], ["N", 0.4436, 0.1923, 0.7152], ["O", 0.5237, 0.4564, 0.9173], ["O", 0.5808, 0.1488, 0.984], ["N", 0.989, 0.4639, 0.4519], ["Zn", 0.5839, 0.0079, 0.9051], ["Zn", 0.0756, 0.5935, 0.789], ["O", 0.6556, 0.6447, 0.8946], ["N", 0.8047, 0.4809, 0.5982], ["Si", 0.0758, 0.2436, 0.5425], ["O", 0.8979, 0.1965, 0.7347], ["O", 0.6226, 0.6185, 0.4119], ["N", 0.2221, 0.0623, 0.7145], ["O", 0.1742, 0.96, 0.6433], ["Zn", 0.758, 0.9864, 0.4443], ["O", 0.4863, 0.39, 0.6724], ["O", 0.3001, 0.2985, 0.4397], ["Zn", 0.0103, 0.2845, 0.4486], ["O", 0.3379, 0.8729, 0.505], ["O", 0.939, 0.9907, 0.4443], ["Si", 0.697, 0.5905, 0.6074], ["Si", 0.3059, 0.193, 0.5976], ["O", 0.8418, 0.823, 0.6956], ["Si", 0.8566, 0.9151, 0.9333], ["O", 0.8282, 0.4233, 0.7329], ["Zn", 0.5748, 0.5858, 0.7301], ["O", 0.8141, 0.2889, 0.4399], ["Zn", 0.8729, 0.0184, 0.7326], ["N", 0.2033, 0.6992, 0.7619], ["O", 0.117, 0.1329, 0.9911], ["Si", 0.8558, 0.7107, 0.7291], ["Zn", 0.4096, 0.7961, 0.6631], ["O", 0.2404, 0.7497, 0.9276], ["N", 0.136, 0.6244, 0.4183], ["O", 0.4189, 0.9149, 0.9036], ["O", 0.9848, 0.0411, 0.6868], ["Zn", 0.9554, 0.2166, 0.6776], ["N", 0.4415, 0.2648, 0.5859], ["O", 0.3115, 0.4969, 0.6316], ["O", 0.5315, 0.0059, 0.5216], ["Si", 0.0127, 0.5446, 0.8734], ["Zn", 0.1925, 0.4393, 0.5897], ["N", 0.3418, 0.798, 0.6073], ["N", 0.9923, 0.3866, 0.8755], ["O", 0.7558, 0.4761, 0.9485], ["Zn", 0.392, 0.3474, 0.9227], ["Zn", 0.8526, 0.3128, 0.594], ["O", 0.9625, 0.8989, 0.8375], ["O", 0.7505, 0.8028, 0.4433], ["O", 0.7748, 0.6885, 0.6344], ["O", 0.7212, 0.6683, 0.7411], ["Si", 0.6239, 0.5505, 0.9306], ["Zn", 0.2909, 0.5968, 0.7236], ["Si", 0.118, 0.9764, 0.687], ["O", 0.1487, 0.2826, 0.4996], ["Zn", 0.9244, 0.2826, 0.8336], ["N", 0.7202, 0.9877, 0.9441], ["Si", 0.1913, 0.3631, 0.7609], ["O", 0.7223, 0.0799, 0.5703], ["O", 0.7592, 0.0455, 0.4979], ["O", 0.8059, 0.9609, 0.779], ["N", 0.218, 0.6551, 0.5121], ["O", 0.6229, 0.852, 0.66], ["O", 0.1262, 0.9537, 0.775], ["N", 0.0604, 0.4458, 0.7578], ["Zn", 0.0975, 0.7757, 0.5267], ["Zn", 0.3368, 0.7192, 0.7963], ["Si", 0.7812, 0.7039, 0.8746], ["O", 0.0811, 0.5703, 0.5967], ["Zn", 0.9348, 0.9967, 0.5079], ["O", 0.7844, 0.2859, 0.8002], ["Zn", 0.818, 0.7239, 0.4914], ["O", 0.6073, 0.2327, 0.5234], ["Zn", 0.1331, 0.2848, 0.8798], ["Si", 0.346, 0.1012, 0.6867], ["N", 0.6162, 0.6176, 0.9783], ["Zn", 0.2603, 0.0857, 0.917], ["Si", 0.239, 0.9225, 0.6012], ["Zn", 0.9003, 0.3866, 0.9244], ["O", 0.4895, 0.3394, 0.8281], ["Zn", 0.4948, 0.9911, 0.8094], ["Zn", 0.1899, 0.38, 0.669], ["O", 0.9607, 0.3439, 0.5467], ["O", 0.5742, 0.1174, 0.7832], ["N", 0.4826, 0.6789, 0.5136], ["N", 0.386, 0.3463, 0.983], ["Zn", 0.2017, 0.6893, 0.5971], ["N", 0.1804, 0.2699, 0.5797], ["O", 0.4577, 0.5863, 0.8123], ["N", 0.2763, 0.3932, 0.7181], ["O", 0.9254, 0.87, 0.9743], ["Si", 0.7685, 0.824, 0.6538], ["Si", 0.4159, 0.992, 0.4913], ["N", 0.2923, 0.2377, 0.8922], ["Si", 0.4434, 0.5261, 0.6533], ["O", 0.8711, 0.5882, 0.8678], ["Si", 0.145, 0.6537, 0.9486], ["Si", 0.4974, 0.3185, 0.5427], ["N", 0.7424, 0.5644, 0.5013], ["O", 0.5469, 0.1048, 0.8601]]}, "definitions": "The barrier for holes is the channel's valence edge less the insulator's, and that for electrons is the insulator's conduction edge less the channel's. By our own rule, the glass's valence edge passes over one filled level for every 20 anions, which in oxides usually puts it 0.2 to 0.7 eV under the highest, and with nitrogen can put it further. Its conduction edge passes over up to as many empty levels that are spread over fewer than ten atoms.", "notes_on_the_results": {"why_null": "Most of this design's stacks have no gap, so charge can cross their interfaces and pin the line-up. The mean barriers are left null, as are those of each stack with no gap."}, "run_times": ["r²SCAN and HSE06 on the channel's crystal in our DFT code (8 atoms): 26 s on 16 vCPUs (Intel Xeon).", "melt, quench and vibrations of the glass with PET-MAD, 6 runs (129 atoms): 1,399 to 3,951 s each on 4 vCPUs (AMD EPYC, Intel Xeon).", "r²SCAN relaxation of the glass in our DFT code, 6 runs (129 atoms): 136 to 1,018 s each on 16 vCPUs (Intel Xeon).", "levels of the glass in our DFT code, once with HSE06 and twice with dielectric-dependent PBE0, 6 runs (129 atoms): 317 to 816 s each on 16 vCPUs (AMD EPYC, Intel Xeon).", "melt and quench of the insulator on the channel with PET-MAD, 10 runs (254 atoms): 746 to 2,133 s each on 16 vCPUs (AMD EPYC, Intel Xeon).", "r²SCAN relaxation of the stack in our DFT code, 10 runs (254 atoms): 187 to 436 s each on 16 vCPUs (AMD EPYC, Intel Xeon)."]}